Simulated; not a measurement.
{"formula": "SnTeSe", "space_group": "C2/m", "property": "effective masses", "method": {"name": "r²SCAN+rVV10 without spin–orbit coupling or phonons, as the bare bands' conductivity masses, averaged over each edge's carriers at 300 K", "program": "The DFT code and BoltzTraP2 26.3.1", "known_error": "Our tests don't cover masses that fail their checks, or that are from a gap under 0.1 eV."}, "caution": "Some of these results are doubtful; see the notes after them.", "structure": {"cell": {"a": 14.709, "b": 3.996, "c": 6.862, "beta": 118.46}, "sites": [["Sn", "4i", 0.2519, 0, 0.2457], ["Te", "4i", 0.1119, 0, 0.4384], ["Se", "4i", 0.3684, 0, 0.0366]], "relaxed_in": "r²SCAN+rVV10", "starting_structure": "a calculated one from the Alexandria database"}, "values": {"electron_mass_mₑ": null, "hole_mass_mₑ": null}, "ground_state": {"method": "r²SCAN+rVV10", "program": "dft", "energy_above_hull_meV_per_atom": 40, "magnetic_order": "none"}, "notes_on_the_results": {"notes": ["Carrier masses, by BoltzTraP2 on the DFT code's bands in r²SCAN+rVV10 without spin–orbit coupling, whose gap is 0.05 eV. They are averaged over the carriers in all of a band edge's valleys at 300 K, with one relaxation time. Below, k is in the reciprocal axes of the conventional cell. The figures in these notes are only a guide, and aren't given as values.", "Electrons, whose edge lies at a point near k = (0.26, 0.45, −0.55): 0.25 mₑ at 6° from c, 0.27 along b and 0.33 at 6° from the normal to the bc plane, with a harmonic mean of 0.28. Within the layers the mass runs from 0.25 mₑ along c to 0.27 along b, with a harmonic mean of 0.26. Their density-of-states mass, with all bands and valleys, is 0.93 mₑ. At the edge's own wavevector, the next band lies 0.60 eV higher. Among the states within 0.1 eV of the edge, that vertical distance falls to about 0.27 eV.", "Holes, whose edge lies at a point near k = (0.37, 0, −0.43): 0.24 mₑ along b, 1.71 at 2° from [10−1] and 3.03 at 21° from the normal to the ab plane, with a harmonic mean of 0.59. Within the layers the mass runs from 0.24 mₑ along b to 2.10 along c, with a harmonic mean of 0.43. Their density-of-states mass, with all bands and valleys, is 2.86 mₑ. At the edge's own wavevector, the next band lies 0.28 eV lower. Among the states within 0.1 eV of the edge, that vertical distance falls to about 0.05 eV.", "With a gap under 0.1 eV the masses are unsure, since a slight error in the levels could close it, or change a light mass greatly.", "A check of the slopes at some points suggests that the interpolation makes the holes about 9% too light.", "The remaining notes are on the crystal's structure and ground state.", "In r²SCAN+rVV10, a gap as narrow as this crystal's is often half the real one, or less.", "Spin–orbit coupling takes the ground state's density of states at the Fermi level from 0.00 to 0.06 per eV per atom."]}, "run_times": {"this_property": ["r²SCAN+rVV10 single point with band energies, 5 runs (6 atoms, 240 k-points): from 8 s to 10 s (both of those: bands at 320 k-points) on 16 vCPUs (AMD EPYC), summing to 45 s.", "r²SCAN+rVV10 single point with band energies (6 atoms, 240 k-points, bands at 2 k-points): 14 s on 4 vCPUs (AMD EPYC).", "BoltzTraP2, band interpolation and Boltzmann transport (6 atoms, 5 bands, 570 irreducible k-points): 6 s on 4 vCPUs (AMD EPYC).", "Together these used 13 vCPU-minutes."]}}